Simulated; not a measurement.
{"formula": "FeS2", "space_group": "Pa-3", "property": "an insulator's onset of absorption, refractive index and limiting solar efficiency", "method": {"name": "an absorption spectrum, starting from the crystal as relaxed in r²SCAN", "program": "dft", "settings": {"gap": "own", "wavelength": 589, "thickness": 500}, "run_in": "r²SCAN", "by_quantity": ["optical gap: r²SCAN with independent particles and r²SCAN's gap, where absorption reaches 1 per μm; by direct transitions alone, 0.83 eV above the indirect gap", "birefringence: r²SCAN with independent particles and r²SCAN's gap, at long wavelengths; in size", "electronic permittivity: r²SCAN with independent particles and r²SCAN's gap", "refractive index: r²SCAN with independent particles and r²SCAN's gap, at long wavelengths"], "in_general": "Direct transitions are summed as independent particles, usually on r²SCAN's bands, and all are moved by one shift, to the chosen method's least direct gap. Excitons, local fields, phonons and spin–orbit coupling are left out. Abbe numbers are typically a quarter too high, and absorption near the edge is often only half the measured. The DFT code gives the shifted dielectric function and the gap's transitions, from few k-points, since it interpolates by k·p theory. Our own scripts work out the absorption, indices, Kane energy and a film's limiting efficiency under NREL's ASTM G173 spectrum."}, "values": {"photon_energy_at_which_absorption_reaches_1_per_μm_in_eV": "1.75 (by direct transitions alone, 0.83 eV above the indirect gap)", "height_of_the_onset_of_absorption_above_the_band_gap_in_eV": 0.83, "Kane_energy_of_the_transition_across_the_least_direct_gap_in_eV": 0.0, "spread_of_the_onset_of_absorption_between_polarisations_in_eV": 0, "absorption_coefficient_at_589_nm_in_per_μm": 14.55, "limiting_solar_efficiency_of_a_film_500_nm_thick_in_%": 15.0, "refractive_index_at_589_nm": 5.32, "refractive_index_at_589_nm_if_that_lies_below_the_direct_gap": null, "long-wave_refractive_index_by_independent_particles": 3.9, "electronic_permittivity_by_independent_particles": 15.18, "birefringence_at_589_nm": 0, "birefringence_at_589_nm_if_that_lies_below_the_direct_gap": null, "long-wave_birefringence_by_independent_particles": 0, "Abbe_number": null}, "structure": {"cell": {"a": 5.403}, "sites": [["Fe", "4a", 0, 0, 0], ["S", "8c", 0.385, 0.385, 0.385]], "relaxed_in": "r²SCAN", "starting_structure": "a measured one from the Crystallography Open Database"}, "notes_on_the_results": {"notes": ["Optical spectrum by independent particles, in the DFT code with r²SCAN, without excitons, local fields, phonons or spin–orbit coupling. The least direct gap is the same as in r²SCAN, 0.99 eV. The band gap in r²SCAN is 0.91 eV, and without phonons nothing is absorbed between the two.", "The transition across r²SCAN's least direct gap, at Γ, is forbidden or nearly so: its Kane energy 2|p|²/m is under 0.01 eV. The first one at that point whose mean Kane energy is 1 eV or more lies 0.84 eV higher.", "Averaged over polarisations, absorption reaches 1 per μm (10⁴ cm⁻¹) at 1.75 eV, which is 0.83 eV above the band gap of 0.91 eV, and 10 per μm at 2.01 eV. At 589 nm (2.10 eV) it is 15 per μm. Direct absorption that is under 1 per μm, but can still matter in a thick piece, begins at the least direct gap of 0.99 eV.", "Up to 8 eV, the mean ε₂ has a peak of 23 at 2.8 eV.", "With the ions held, the mean permittivity is 15.18 in the static limit, for a long-wave index of 3.90. At 589 nm the refractive index is 5.32. That photon's energy lies above the direct gap, so the index there is the real part of a complex one, and can change fast with the wavelength. The index doesn't rise from 656 nm to 486, where it is 5.02 and 5.00, so it has no Abbe number.", "Sunlight (AM1.5G) offers 52.1 mA/cm² above the band gap of 0.91 eV, of which a film 500 nm thick on a mirror, with no reflection at its front, absorbs 26.8 by direct transitions. With only the radiative loss of a perfect absorber with that gap, the film's efficiency would be 15.0%."]}, "run_times": {"this_calculation": ["r²SCAN single point with independent-particle optics, 2 runs (12 atoms, 250 k-points): 8 s (1 k-point for the optics, 36 empty bands) and 3.5 min (56 empty bands) on 4 vCPUs (Intel Xeon)."]}}